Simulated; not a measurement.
{"formula": "Bi2ZnB2O7", "space_group": "Pba2", "property": "dielectric response", "method": {"name": "r²SCAN perturbation theory, at 0 K", "program": "dft", "known_error": "In our tests of r²SCAN on salts of Pb or Bi, without spin–orbit coupling, the static permittivity was typically 17% from the measured one and up to 68% (12 crystals), and no electronic permittivity under 10 was compared with a measurement."}, "notes": ["r²SCAN can greatly overstate the polar distortion of a salt of Pb or Bi, and the frequencies and the static permittivity may then be well off.", "The indices and the reflectance, at normal incidence, hold well below the gap and above the vibrations, and the polarisability is by Clausius and Mossotti's relation. A single permittivity is a mean over directions, and the single index and the reflectance follow from the mean electronic permittivity. The principal indices are listed lowest first, and the birefringence is their spread.", "Tensors have x along a and y in the plane of a and b, and a Born tensor is that of the atom at its site's listed position, with a row for each direction of the field. An element's sites are numbered in the structure's order.", "The listed frequencies are harmonic, at Γ and transverse, with each degenerate set given once. Stability away from Γ wasn't calculated.", "The static permittivity is for a cell that keeps its shape, so it leaves out any part from a piezoelectric strain.", "The remaining notes are on the crystal's structure and ground state.", "With spin–orbit coupling a gap in r²SCAN is usually too narrow, so it needn't be nearer the real one than the gap without."], "caution": "Some of these results are doubtful; see the notes after them.", "structure": {"cell": {"a": 10.832, "b": 11.007, "c": 4.903}, "sites": [["Bi", "4c", 0.0155, 0.1873, 0], ["Bi", "4c", 0.1801, 0.5326, -0.0025], ["Zn", "4c", 0.241, 0.2597, 0.5087], ["B", "4c", 0.0151, 0.6271, 0.4552], ["B", "4c", 0.1158, 0.9801, 0.495], ["O", "2a", 0, 0, 0.6196], ["O", "2b", 0, 0.5, 0.3651], ["O", "4c", 0.0214, 0.6411, 0.751], ["O", "4c", 0.086, 0.298, 0.3315], ["O", "4c", 0.1306, 0.672, 0.3134], ["O", "4c", 0.1346, 0.0233, 0.2399], ["O", "4c", 0.198, 0.9157, 0.6429], ["O", "4c", 0.2, 0.175, 0.8421]], "relaxed_in": "r²SCAN", "starting_structure": "a measured one from the Crystallography Open Database"}, "values": {"static_permittivity": 19.8, "electronic_permittivity": 4.27, "ionic_permittivity": 15.5, "refractive_index": 2.07, "principal_refractive_indices": [2.031, 2.068, 2.1], "birefringence": 0.069, "reflectance_below_the_gap": 0.121, "electronic_polarisability_Å3_per_formula_unit": 18.2, "static_permittivity_tensor": [[29.1, 0, 0], [0, 16.6, 0], [0, 0, 13.6]], "electronic_permittivity_tensor": [[4.41, 0, 0], [0, 4.13, 0], [0, 0, 4.28]], "born_charges_e": [{"site": "Bi1", "mean": 4.08, "tensor": [[4.06, -0.81, 0.11], [-0.62, 4.49, 0.21], [0.17, 0.23, 3.68]]}, {"site": "Bi2", "mean": 4.33, "tensor": [[5.32, -0.01, -0.42], [-0.06, 3.73, 0.11], [-0.33, 0.35, 3.94]]}, {"site": "Zn", "mean": 2.24, "tensor": [[2.21, -0.01, -0.02], [0.02, 2.2, 0.06], [0, 0.01, 2.3]]}, {"site": "B1", "mean": 2.68, "tensor": [[2.09, 0.17, 0.11], [-0.13, 2.42, 0.24], [0.08, -0.07, 3.53]]}, {"site": "B2", "mean": 2.33, "tensor": [[2.48, -0.57, -0.36], [-0.32, 1.29, -1.06], [-0.16, -1.01, 3.22]]}, {"site": "O1", "mean": -2.12, "tensor": [[-2.91, 0.4, 0], [0.05, -1.39, 0], [0, 0, -2.06]]}, {"site": "O2", "mean": -2.37, "tensor": [[-1.83, -0.39, 0], [-0.72, -3.16, 0], [0, 0, -2.13]]}, {"site": "O3", "mean": -2.4, "tensor": [[-1.89, 0.68, -0.17], [0.34, -2.2, -0.52], [-0.25, -0.32, -3.11]]}, {"site": "O4", "mean": -2.13, "tensor": [[-2.07, 0.25, -0.01], [0.2, -1.99, -0.67], [-0.24, -0.71, -2.33]]}, {"site": "O5", "mean": -2.21, "tensor": [[-2.33, 0.28, 0.16], [-0.01, -1.98, -0.32], [0.23, -0.41, -2.32]]}, {"site": "O6", "mean": -2.26, "tensor": [[-2.27, 0.05, 0.48], [-0.1, -1.74, 0.82], [0.42, 0.77, -2.77]]}, {"site": "O7", "mean": -2.16, "tensor": [[-2.11, 0.27, -0.49], [0.15, -2.13, 0.01], [-0.65, 0, -2.26]]}, {"site": "O8", "mean": -2.24, "tensor": [[-3.12, 0.84, 0.18], [0.78, -1.83, 0.31], [0.28, 0.44, -1.78]]}], "infrared_active_frequencies_cm-1": [53, 54, 55, 58, 67, 69, 71, 76, 77, 81, 88, 95, 99, 103, 104, 113, 117, 117, 121, 122, 127, 138, 141, 142, 152, 157, 157, 158, 170, 174, 180, 185, 186, 191, 198, 201, 202, 219, 220, 222, 233, 241, 250, 258, 275, 277, 284, 290, 310, 312, 352, 357, 362, 364, 376, 389, 420, 426, 486, 487, 501, 501, 510, 511, 514, 539, 542, 542, 572, 577, 580, 582, 583, 595, 606, 608, 639, 656, 661, 674, 674, 700, 706, 707, 716, 748, 760, 790, 816, 832, 833, 874, 896, 905, 909, 969, 976, 982, 1016, 1017, 1183, 1194, 1257, 1359, 1369, 1374], "permittivity_that_each_adds": [0.74, 2.3, 0.02, 0.34, 0.1, 0.05, 0.22, 0.11, 0.0, 0.0, 0.01, 0.12, 1.71, 0.01, 0.1, 0.12, 0.09, 0.07, 1.07, 0.61, 0.02, 0.1, 0.11, 0.03, 0.0, 0.52, 0.16, 0.67, 0.23, 0.03, 0.28, 0.38, 0.24, 0.63, 0.07, 0.58, 0.13, 0.01, 0.0, 0.51, 0.15, 0.0, 0.0, 0.34, 0.23, 0.0, 0.15, 0.3, 0.14, 0.0, 0.01, 0.05, 0.0, 0.1, 0.03, 0.06, 0.03, 0.0, 0.0, 0.06, 0.04, 0.17, 0.0, 0.04, 0.04, 0.01, 0.0, 0.07, 0.0, 0.07, 0.01, 0.0, 0.0, 0.0, 0.04, 0.0, 0.0, 0.04, 0.0, 0.01, 0.0, 0.0, 0.01, 0.04, 0.01, 0.0, 0.12, 0.03, 0.0, 0.11, 0.0, 0.01, 0.17, 0.0, 0.0, 0.1, 0.05, 0.0, 0.0, 0.0, 0.07, 0.0, 0.03, 0.02, 0.01, 0.07], "other_optical_frequencies_cm-1": [64, 69, 76, 95, 107, 124, 129, 152, 166, 187, 196, 206, 222, 262, 264, 276, 328, 355, 416, 489, 513, 533, 547, 581, 603, 635, 699, 719, 747, 833, 849, 892, 974, 1260, 1379], "highest_polar_longitudinal_frequency_cm-1": 1421}, "measured": ["Measured: static permittivity 18.3 (orthorhombic, single crystal, 298 K, component eps33, constant stress).", "Measured: static permittivity 18.5 (orthorhombic, single crystal, 298 K, component eps22, constant stress)."], "ground_state": {"method": "r²SCAN", "program": "dft", "energy_above_hull_meV_per_atom": 0, "magnetic_order": "none"}, "notes_on_the_results": {"notes": ["The k-mesh may be coarse for the vibrations. It wasn't refined further, since a small error in their forces would change the static permittivity by under 4%.", "Of the 15.5 that the ions add to the mean permittivity, 2.30 comes from the vibration at 54 cm⁻¹ (kinetic energy 72% Bi and 17% O) and 1.71 from that at 99 cm⁻¹ (42% Bi, 36% O and 18% Zn). The lowest vibration that adds 0.1 or more is at 53 cm⁻¹ (77% Bi and 17% O), and adds 0.74. The polar vibrations' mean frequency, weighted by what each adds and taken over inverse squares, is 94 cm⁻¹.", "The lowest optical vibration's kinetic energy is 77% Bi and 17% O, and the highest one's 74% B and 26% O.", "The remaining notes are on the crystal's structure and ground state.", "The ground state's band edges weren't searched for again with spin–orbit coupling, so its gap with that may be too wide.", "Without spin–orbit coupling, a wide gap in r²SCAN of an oxide of Bi is typically within about 10% of the measured edge of absorption."]}, "run_times": {"this_property": ["r²SCAN DFPT Γ-point phonons, permittivity and Born charges with their ground state (48 atoms, 16 k-points, further k-points of its own for the field's response): 4.3 min on 16 vCPUs (AMD EPYC)."]}}